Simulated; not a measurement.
{"formula": "AgMg(SeO3)2", "space_group": "C2/m", "property": "a calculation that gave no result", "of": {"calculation": "magnetocrystalline anisotropy", "settings": {"functional": "r2SCAN", "self-consistent": false}}, "method": {"name": "magnetocrystalline anisotropy, for the crystal as relaxed in r²SCAN", "program": "dft"}, "notes": ["The remaining notes are on the crystal's structure and ground state.", "r²SCAN can choose the wrong magnetic order, or give one to a crystal that really has none."], "caution": "The crystal's structure or ground state is in some doubt; see the notes after the results.", "structure": {"cell": {"a": 8.291, "b": 5.443, "c": 6.5, "beta": 94.23}, "sites": [["Ag", "2a", 0, 0, 0], ["Mg", "2c", 0, 0, 0.5], ["Se", "4i", 0.3502, 0, 0.7728], ["O", "4i", 0.2437, 0, 0.5504], ["O", "8j", 0.0161, 0.2568, 0.2512]], "relaxed_in": "r²SCAN", "starting_structure": "a calculated one from the Open Quantum Materials Database"}, "ground_state": {"method": "r²SCAN", "program": "dft", "energy_above_hull_meV_per_atom": 83, "magnetic_order": "antiferromagnetic"}, "notes_on_the_results": {"notes": ["The anisotropy is not settled, since second variation couldn't be solved, and self-consistent runs alone aren't made for an order of so low a symmetry. The finest k-mesh has 72 points, with a smearing of 0.05 eV.", "The remaining notes are on the crystal's structure and ground state.", "Without a U, the gap in r²SCAN of a compound with moments on an open d shell can be several times too narrow."]}, "run_times": {"this_calculation": ["r²SCAN single point with force-theorem magnetic anisotropy, stopped by an error (20 atoms, 72 k-points, spin-polarised): 49 s on 16 vCPUs (AMD EPYC).", "r²SCAN single point (20 atoms, 72 k-points, spin-polarised): 27 s on 16 vCPUs (AMD EPYC).", "pymatgen, Ewald sums of magnetic dipoles: 1 s on 4 vCPUs (AMD EPYC).", "Together these used 20 vCPU-minutes."]}}